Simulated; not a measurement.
{"formula": "Zr3TiCo8", "space_group": "R3m", "property": "plasma frequency and Fermi velocity", "method": {"name": "r²SCAN", "program": "The DFT code and BoltzTraP2 26.3.1", "known_error": "In our tests on 28 metals, its plasma frequencies missed the measured ones by 13% in the median and were mostly too high, most of all in the magnets Fe and FeSn, at 1.7 and 2.6 times the measured."}, "notes": ["BoltzTraP2 interpolated the bands from 1030 irreducible k-points. The sums over the Fermi surface are at 300 K, without spin–orbit coupling. The plasma frequency is Drude's, unscreened. All electrons are taken to have one mean free path λ, which isn't calculated. Correlations that make electrons heavier are left out.", "These are the figures of the magnetic order that is given, and can change much with that order.", "The remaining notes are on the crystal's structure and ground state.", "r²SCAN puts the magnetic metals Cr, Fe and Co too low in energy beside many of their compounds, so one that has been made can seem unstable, most of all where that element is among its competing phases.", "r²SCAN can give a metal moments that are too large, or that the real one lacks, and can choose the wrong order."], "values": {"plasma_frequency_eV": 2.86, "rms_fermi_velocity_1e5_m_per_s": 2.72, "resistivity_times_mean_free_path_1e-16_ohm_m2": 17.9, "lowest_plasma_frequency_eV": 2.69, "highest_plasma_frequency_eV": 2.95, "resistivity_times_mean_free_path_along_best_axis_1e-16_ohm_m2": 16.9, "resistivity_times_mean_free_path_along_worst_axis_1e-16_ohm_m2": 20.3, "spin_polarisation_of_current_percent": 50}, "structure": {"cell": {"a": 4.869, "c": 23.87}, "sites": [["Zr", "3a", 0, 0, 0], ["Zr", "3a", 0, 0, 0.1266], ["Zr", "3a", 0, 0, 0.506], ["Ti", "3a", 0, 0, 0.6292], ["Co", "3a", 0, 0, 0.3148], ["Co", "3a", 0, 0, 0.8148], ["Co", "9b", 0.1673, 0.8327, 0.3974], ["Co", "9b", 0.1661, 0.8339, 0.8991]], "relaxed_in": "r²SCAN", "starting_structure": "a calculated one from the Alexandria database"}, "ground_state": {"method": "r²SCAN", "program": "dft", "energy_above_hull_meV_per_atom": 49, "magnetic_order": "ferrimagnetic"}, "notes_on_the_results": {"notes": ["The plasma frequency is 2.95 eV in the ab plane and 2.69 along c, with a root mean square of 2.86.", "The resistivity times λ is 16.9 × 10⁻¹⁶ Ω m² in the ab plane and 20.3 along c, with a harmonic mean of 17.9.", "The mean plasma frequency is 2.48 eV for the majority spin and 1.44 eV for the minority spin, which add in squares. In these sums the two spins have 0.32 and 0.26 states per eV and atom, with root-mean-square velocities of 3.16 and 2.05 × 10⁵ m/s. With one relaxation time, the current's spin polarisation is 50%, in favour of the majority spin."]}, "run_times": {"this_property": ["r²SCAN single point with band energies, 10 runs (12 atoms, 500 k-points, spin-polarised): from 34 s (bands at 58 k-points) to 77 s (bands at 320 k-points) on 16 vCPUs (AMD EPYC), summing to 9.4 min.", "BoltzTraP2, band interpolation and Boltzmann transport, 4 runs (12 atoms, 23 bands): from 7 s (58 irreducible k-points) to 13 s (1,030 irreducible k-points) on 4 vCPUs (Intel Xeon), summing to 36 s.", "Together these used 2.6 vCPU-hours."]}}